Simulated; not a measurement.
{"formula": "Cu6SnO8", "space_group": "Fm-3m", "property": "orbital make-up of the electronic states", "method": {"name": "r²SCAN+U (U = 3 eV on Cu), with Löwdin's projections of the states", "program": "our DFT code", "known_error": "In our tests on eleven compounds of Cr to Ni, VASP's U, which acts on other orbitals than our DFT code's, gave the d states 1 to 9 points more of the valence edge, in one made the lowest empty state another band's, and moved the d states' centre up by up to 0.4 eV and the anion's p down by up to 0.6 in the five where those were compared, while another choice of orbitals often changes a share by 10 to 60% of itself."}, "notes": ["Our DFT code projects the states on free atoms' orbitals, made orthogonal by Löwdin's method, and our own script averages over energy, so counts and shares are approximate.", "A shell's centre is the mean energy of the middle 80% of its filled states, over all its element's atoms, and its marks are the means around their 10% and 90% points. Its count includes its share of the bonds, so a formally empty shell has one too.", "What a shell has below the lowest energy that is counted, as in the 2s bands of N, O and F, is left out, so its count can be short.", "Energies are from the valence-band top, and states are counted down to −12 eV, or −17 for Sn 5s. A shell may have gaps between its marks, so its centre is a mean and needn't be a level. Weight in a distant band can pull a mark far out, and the centre too.", "The U lowers the filled states of the shell that it acts on and raises the empty ones, so these figures depend on its size.", "The shares of the highest filled and the lowest empty state are means over any states that are degenerate with them. Those within 0.3 eV can differ, since a flatter band nearby can outweigh that state.", "The rest of the states lies in shells that aren't named, such as most elements' outer s, or in no orbital, as between the atoms. Most metals' empty p shells aren't projected on, so their neighbours' counts and shares take in part of that weight.", "These states are calculated without spin–orbit coupling, which would split Sn 5p.", "The remaining notes are on the crystal's structure and ground state.", "In our tests on ten oxides and oxychlorides of divalent Cu, the gap in r²SCAN with a U missed measured ones by 0.4 eV on average, and was from 1.0 too narrow to 0.4 too wide.", "r²SCAN+U can choose the wrong magnetic order, or give one to a crystal that really has none."], "caution": "The crystal's structure or ground state is in some doubt; see the notes after the results.", "values": {"filled_shells": {"Cu 3d": {"electrons_per_atom": 9.2, "centre_eV": -4.11, "lower_mark_eV": -6.3, "upper_mark_eV": -2.4}, "Sn 5s": {"electrons_per_atom": 0.8, "centre_eV": -6.95, "lower_mark_eV": -8.3, "upper_mark_eV": -3.9}, "Sn 5p": {"electrons_per_atom": 0.9, "centre_eV": -4.77, "lower_mark_eV": -7.1, "upper_mark_eV": -2.1}, "O 2p": {"electrons_per_atom": 5.1, "centre_eV": -3.93, "lower_mark_eV": -6.7, "upper_mark_eV": -1.3}}, "shares_within_0.3_eV_of_the_valence_band_top_percent": {"O 2p": 68, "Cu 3d": 28, "the rest": 4}, "shares_within_0.3_eV_of_the_conduction_band_bottom_percent": {"Cu 3d": 62, "O 2p": 25, "Sn 5p": 1, "the rest": 12}, "shares_of_the_highest_filled_state_percent": {"O 2p": 72, "Cu 3d": 26, "the rest": 2}, "shares_of_the_lowest_empty_state_percent": {"Cu 3d": 68, "O 2p": 19, "Sn 5p": 1, "the rest": 11}}, "structure": {"cell": {"a": 9.167}, "sites": [["Cu", "24d", 0, 0.25, 0.25], ["Sn", "4a", 0, 0, 0], ["O", "32f", 0.1391, 0.1391, 0.1391]], "relaxed_in": "r²SCAN+U (U = 3 eV on Cu)", "starting_structure": "a calculated one from the Materials Project"}, "ground_state": {"method": "r²SCAN+U", "program": "our DFT code", "energy_above_hull_meV_per_atom": 57, "magnetic_order": "antiferromagnetic"}, "notes_on_the_results": {"notes": ["The remaining notes are on the crystal's structure and ground state.", "The crystal's relaxation began in space group R-3m with 15 atoms in the primitive cell, and ended within 0.03 Å of the higher symmetry of space group Fm-3m.", "In its magnetic order, a distortion shifts atoms by up to 0.07 Å, which is averaged out in the structure that is given.", "The electrons with a U may settle in several states, and this is the lowest that a search found in this cell."]}, "run_times": {"this_property": ["Our DFT code, r²SCAN+U single point with density of states (30 atoms, 48 k-points, 486-point k-mesh for the density of states, spin-polarised): 4.5 min on 16 vCPUs (AMD EPYC)."]}}